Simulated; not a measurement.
{"formula": "Ca2LaIr9", "space_group": "R-3m", "property": "electric field gradients and quadrupole couplings", "method": {"name": "r²SCAN", "program": "dft", "known_error": "These runs use's own PAW data, which differ from the ground state's."}, "notes": ["The gradients are for atoms at rest. Vzz is the tensor's principal value of largest size. A coupling is the size of eQVzz/h, for the isotope's tabulated quadrupole moment Q (Stone, IAEA, INDC(NDS)-0833, 2021). A site's number counts its element's sites in the structure's order.", "Spin–orbit coupling is left out, which can move the gradients at and beside Ir. In our tests it moved some heavy elements' by next to nothing, and Bi's in Bi₂Se₃ by over half."], "caution": "Some of these results are doubtful; see the notes after them.", "structure": {"cell": {"a": 5.343, "c": 25.991}, "sites": [["Ca", "6c", 0, 0, 0.1415], ["La", "3a", 0, 0, 0], ["Ir", "3b", 0, 0, 0.5], ["Ir", "6c", 0, 0, 0.3326], ["Ir", "18h", 0.1655, 0.8345, 0.4152]], "relaxed_in": "r²SCAN", "starting_structure": "a calculated one from the Alexandria database"}, "values": {"sites": {"Ca": {"Vzz_1e21_V_per_m2": 0.61, "asymmetry": 0.0, "isotope": "43Ca", "quadrupole_coupling_size_MHz": 0.601, "highest_NQR_line_MHz": 0.129}, "La": {"Vzz_1e21_V_per_m2": 13.1, "asymmetry": 0.0, "isotope": "139La", "quadrupole_coupling_size_MHz": 65.3, "highest_NQR_line_MHz": 14.0}, "Ir1": {"Vzz_1e21_V_per_m2": -22.1, "asymmetry": 0.0, "Vzz_axis": "along c", "isotope": "191Ir", "quadrupole_coupling_size_MHz": 436, "highest_NQR_line_MHz": 218}, "Ir2": {"Vzz_1e21_V_per_m2": -18.7, "asymmetry": 0.0, "Vzz_axis": "along c", "isotope": "191Ir", "quadrupole_coupling_size_MHz": 368, "highest_NQR_line_MHz": 184}, "Ir3": {"Vzz_1e21_V_per_m2": -16.9, "asymmetry": 0.21, "Vzz_axis": "at 35° to its shortest bond (to Ir)", "isotope": "191Ir", "quadrupole_coupling_size_MHz": 333, "highest_NQR_line_MHz": 168}}}, "ground_state": {"method": "r²SCAN", "program": "dft", "energy_above_hull_meV_per_atom": 43, "magnetic_order": "none"}, "notes_on_the_results": {"notes": ["By Löwdin's projections in the DFT code, Ir1's d orbitals hold 7.97 electrons, and dxy + dx²−y² − (dxz + dyz)/2 − dz² is +0.24, with z along the axis of Vzz; Ir2's d orbitals hold 7.92 electrons, and dxy + dx²−y² − (dxz + dyz)/2 − dz² is +0.32, with z along the axis of Vzz; Ir3's d orbitals hold 7.93 electrons, and dxy + dx²−y² − (dxz + dyz)/2 − dz² is +0.25, with z along the axis of Vzz. These counts move charge from anions to cations, so they compare only between sites with like neighbours, and to about 0.03 electron. A positive imbalance makes Vzz more positive, but uneven p orbitals, which aren't counted, often outweigh it.", "The gradient at Ir1, Ir2 and Ir3 is less sure than the known error says.", "At Ca and La, a coarser mesh of k-points may change the gradient by up to a quarter, or by 0.04 × 10²¹ V/m² where it is small."]}, "run_times": {"this_property": ["r²SCAN single point with electric field gradients (12 atoms, 864 k-points): 1.9 min on 4 vCPUs (Intel Xeon).", "r²SCAN single point with electric field gradients on a coarser k-mesh as a check (12 atoms, 500 k-points): 28 s on 4 vCPUs (Intel Xeon).", "r²SCAN single point (12 atoms, 500 k-points): 48 s on 4 vCPUs (Intel Xeon).", "Together these used 13 vCPU-minutes."]}}